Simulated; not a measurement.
{"formula": "ScIn2AlO6", "space_group": "R3", "property": "lattice thermal conductivity", "of": {"temperature_K": 300}, "method": {"name": "the phonons' Boltzmann equation with three-phonon, four-phonon and isotope scattering, and wave-like tunnelling between branches, on forces from r²SCAN", "program": "The DFT code, phono3py 4.13 and FourPhonon 1.3, with our own scripts for the force constants", "known_error": "In our test of r²SCAN near 300 K on 44 crystals that are bonded in three dimensions, it lay typically 13% above single crystals' measured values and 50% above polycrystals', and one in ten was off by a factor of 2."}, "notes": ["In and Al are ordered here on sites with like surroundings, over which a real sample may mix them at random. The conductivity is the ordered model's. Scattering by disorder is left out, so the disordered alloy's may be several times lower, above all where it mixes unlike masses.", "The conductivity is a mean over directions, for the perfect lattice as it is at 0 K, whether or not that survives to this temperature.", "The force constants were fitted to the forces in 142 randomly displaced supercells, with Born charges found by perturbation theory with r²SCAN.", "The strongest bonds set the cubic forces' share, which says little of a loosely held atom.", "The carriers' medians are weighted by the heat that each mode carries, and that of the free path needn't be the product of the other two. These medians follow whichever modes still carry the heat, so more scattering can raise them.", "Branches are counted from the lowest at each wavevector.", "The phonons' mesh has 1,089 wavevectors, and a listed mode's share of the heat is that of all its equivalent wavevectors together. The modes nearest Γ also stand for the longer waves that the mesh misses, so their shares, and those of the lowest frequencies, depend on the mesh.", "Tunnelling between branches is in the conductivity, and is left out of the shares of the heat and of the medians.", "An element's sites are numbered in the order in which the structure lists them.", "Wavevectors q are in the reciprocal axes of the conventional cell.", "The remaining notes are on the crystal's structure and ground state.", "The gap in r²SCAN is typically 20 to 30% too narrow, by our tests."], "structure": {"cell": {"a": 5.272, "c": 13.995}, "sites": [["Sc", "3a", 0, 0, 0], ["In", "3a", 0, 0, 0.2148], ["In", "3a", 0, 0, 0.7201], ["Al", "3a", 0, 0, 0.5057], ["O", "9b", 0.0264, 0.7275, 0.5977], ["O", "9b", 0.0462, 0.3337, 0.1044]], "relaxed_in": "r²SCAN", "starting_structure": "a calculated one from the Alexandria database"}, "values": {"conductivity_W_per_m_K": 11, "conductivity_by_axis_W_per_m_K": {"a": 11, "b": 11, "c": 11}, "isotopically_pure_conductivity_W_per_m_K": 11, "conductivity_in_100_nm_grains_W_per_m_K": 5.6, "conductivity_by_axis_within_one_100_nm_grain_W_per_m_K": {"a": 5.5, "b": 5.5, "c": 5.8}, "frequency_below_which_heat_is_carried_in_100_nm_grains_cm-1": {"50%": 89, "90%": 244}, "percent_of_heat_by_the_lowest_three_branches_in_100_nm_grains": 81, "lattice_thermal_diffusivity_mm2_per_s": 4.0, "isochoric_heat_capacity_MJ_per_m3_K": 2.79, "heat_carriers": {"median_free_path_nm": 110, "median_speed_km_per_s": 3.7, "median_lifetime_ps": 23, "percent_of_heat_capacity_that_carries_half_the_heat": 0.44}, "frequency_below_which_heat_is_carried_cm-1": {"50%": 71, "90%": 127}, "percent_of_heat_by_frequency_cm-1": {"0 to 50": 21, "50 to 75": 36, "75 to 100": 22, "100 to 125": 10, "125 to 150": 3, "150 to 175": 2, "175 to 200": 0, "200 to 225": 0, "225 to 250": 1, "over 250": 5}, "percent_of_heat_by_branch": {"1": 22, "2": 36, "3": 33, "4": 1, "5": 1, "6": 1, "7 to 30": 6}, "modes_that_carry_the_most_heat": [{"branch": 3, "at": "q = (1/11, 0, 0)", "equivalent_wavevectors": 6, "frequency_cm-1": 51, "speed_km_per_s": 7.4, "lifetime_ps": 57, "percent_of_heat": 9.6}, {"branch": 3, "at": "q = (0, 0, 1/3)", "equivalent_wavevectors": 2, "frequency_cm-1": 54, "speed_km_per_s": 6.5, "lifetime_ps": 79, "percent_of_heat": 4.7}, {"branch": 2, "at": "q = (1/11, 0, 0)", "equivalent_wavevectors": 6, "frequency_cm-1": 28, "speed_km_per_s": 4.2, "lifetime_ps": 85, "percent_of_heat": 4.5}, {"branch": 2, "at": "q = (1/11, 0, 1/3)", "equivalent_wavevectors": 6, "frequency_cm-1": 42, "speed_km_per_s": 3.9, "lifetime_ps": 75, "percent_of_heat": 3.6}, {"branch": 3, "at": "q = (1/11, 0, 1/3)", "equivalent_wavevectors": 6, "frequency_cm-1": 73, "speed_km_per_s": 6.6, "lifetime_ps": 26, "percent_of_heat": 3.5}, {"branch": 3, "at": "q = (1/11, 1/11, 0)", "equivalent_wavevectors": 6, "frequency_cm-1": 86, "speed_km_per_s": 6.8, "lifetime_ps": 24, "percent_of_heat": 2.7}, {"branch": 3, "at": "q = (0, 1/11, 1/3)", "equivalent_wavevectors": 6, "frequency_cm-1": 71, "speed_km_per_s": 6.4, "lifetime_ps": 21, "percent_of_heat": 2.6}, {"branch": 1, "at": "q = (0, 1/11, 1/3)", "equivalent_wavevectors": 6, "frequency_cm-1": 40, "speed_km_per_s": 3.8, "lifetime_ps": 57, "percent_of_heat": 2.6}], "heat_capacity_weighted_anharmonic_linewidth_percent_of_frequency": 1.7, "cubic_forces_at_classical_thermal_displacements_percent_of_harmonic": 14, "four_phonon_percent_of_heat_carrying_phonons_scattering": 3, "tunnelling_percent_of_conductivity": 3}, "ground_state": {"method": "r²SCAN", "program": "dft", "energy_above_hull_meV_per_atom": 64, "magnetic_order": "none"}, "notes_on_the_results": {"notes": ["The conductivity would be 3% higher without four-phonon scattering, and unchanged in the relaxation-time approximation.", "Our own correction for the longest sound waves, which phono3py's mesh samples poorly, gives 16% of the conductivity.", "The grains' walls are taken to scatter every phonon. The conductivity in grains includes 0.32 W/(m K) of tunnelling, which was calculated again with the walls' scattering added to the modes' widths. The values by axis within one grain include tunnelling.", "By the fitted force constants, the lowest optical mode at Γ is 147 cm⁻¹, moving the atoms mostly along c, with 89% of its kinetic energy on In (49% on In2 and 40% on In1); and the lowest mode of the waves that double the cell, at q = (0, 1/2, 1), is 106 cm⁻¹, with 78% of its kinetic energy on In (47% on In1 and 31% on In2) and 11% on O. A mode can be low because its atoms are heavy, so these shares needn't show which atom is held most loosely.", "A separate calculation of its harmonic spectrum, by frozen waves, found no imaginary mode at its own wavevectors."]}, "run_times": {"this_property": ["Drawing of randomly displaced supercells: 1 s on 4 vCPUs (AMD EPYC).", "r²SCAN single point, 144 runs: from 7 s (30 atoms, 9 k-points) to 56 s (50 atoms, 9 k-points) on 4 vCPUs, summing to 61 min.", "r²SCAN single point, 2 runs (50 atoms, 12 k-points): 6 to 7 s each on 16 vCPUs (AMD EPYC).", "r²SCAN DFPT permittivity and Born charges with their ground state (10 atoms, 98 k-points, further k-points of its own for the field's response): 14 s on 16 vCPUs (Intel Xeon).", "phono3py and FourPhonon, phonon Boltzmann transport with three-phonon scattering and randomly sampled four-phonon processes, after a fit of force constants to given forces (10 atoms, 1,089 three-phonon q-points): 4.7 min on 16 vCPUs (AMD EPYC).", "Together these used 5.4 vCPU-hours."]}}